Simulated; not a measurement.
{"formula": "Ca2RhP", "space_group": "Amm2", "property": "orbital make-up of the electronic states", "method": {"name": "r²SCAN, with Löwdin's projections of the states", "program": "our DFT code", "known_error": "In our tests on 61 crystals, our DFT code and VASP agreed within 0.05 eV on a centre and 1 point on a share nine times in ten, but another choice of orbitals often changes a share by 10 to 60% of itself, and typically moves a centre by 0.1 eV, or by 0.3 for an early metal's d and 0.7 for a metal's p."}, "notes": ["Our DFT code projects the states on free atoms' orbitals, made orthogonal by Löwdin's method, and our own script averages over energy, so counts and shares are approximate.", "A shell's centre is the mean energy of the middle 80% of its filled states, over all its element's atoms, and its marks are the means around their 10% and 90% points. Its count includes its share of the bonds, so a formally empty shell has one too.", "Energies are from the Fermi level, and states are counted down to −12 eV, or −17 for P 3p. A shell may have gaps between its marks, so its centre is a mean and needn't be a level. Weight in a distant band can pull a mark far out, and the centre too.", "Densities of states are of both spins, and are converged to about 5%, except beside narrow peaks and in dips. Those at the Fermi level are averaged over about 0.1 eV, so beside a steep edge they take in its tail.", "The rest of the states lies in shells that aren't named, such as most elements' outer s, or in no orbital, as between the atoms. Most metals' empty p shells aren't projected on, so their neighbours' counts and shares take in part of that weight.", "The empty d shell of Ca is projected on for the shares, and not for the counts.", "The d shell of Ca is wide enough to take in part of the neighbours' states, so its weight at the Fermi level can be too high."], "values": {"filled_shells": {"Rh 4d": {"electrons_per_atom": 8.8, "centre_eV": -2.28, "lower_mark_eV": -4.2, "upper_mark_eV": -1.0}, "P 3p": {"electrons_per_atom": 4.4, "centre_eV": -3.37, "lower_mark_eV": -4.9, "upper_mark_eV": -0.9}}, "states_at_the_fermi_level_per_eV_per_atom": 0.29, "mean_states_per_eV_per_atom_in_ranges_from_the_fermi_level": {"−1.5 to 0 eV": 0.66, "−0.3 to 0 eV": 0.3, "0 to 0.3 eV": 0.27, "0 to 1.5 eV": 0.49}, "shares_at_the_fermi_level_percent": {"Rh 4d": 30, "Ca 3d": 26, "P 3p": 20, "the rest": 24}, "states_at_the_fermi_level_per_eV_per_atom_of_its_element": {"Ca 3d": 0.15, "Rh 4d": 0.35, "P 3p": 0.23}}, "structure": {"cell": {"a": 4.39, "b": 4.425, "c": 9.4}, "sites": [["Ca", "2a", 0, 0, 0], ["Ca", "2b", 0.5, 0, 0.2957], ["Rh", "2a", 0, 0, 0.6881], ["P", "2b", 0.5, 0, 0.6079]], "relaxed_in": "r²SCAN", "starting_structure": "a calculated one from the Alexandria database"}, "ground_state": {"method": "r²SCAN", "program": "our DFT code", "energy_above_hull_meV_per_atom": 69, "magnetic_order": "none"}, "notes_on_the_results": {"notes": ["Within 1.5 eV of the Fermi level the density of states, per eV and atom and averaged over about 0.1 eV, is highest (1.69) at −1.35 eV. It stays above half of that from −1.48 to −1.18 eV. Within 1.5 eV of the Fermi level it is lowest (0.26) at −0.05 eV."]}, "run_times": {"this_property": ["Our DFT code, r²SCAN single point with density of states, 2 runs (4 atoms, 648 k-points, 3,840-point k-mesh for the density of states): 10 to 17 s each on 16 vCPUs (AMD EPYC).", "Of these, the runs added for the analysis of the shells (methods run: r²SCAN) used 4.5 vCPU-minutes.", "Of these, the runs added for the analysis of the Fermi level (methods run: r²SCAN) used 2.7 vCPU-minutes.", "A calculation may also rest on runs that weren't added for it."]}}